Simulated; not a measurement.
{"material": "amorphous Ta₆₀Ba₂₀La₁₀Si₁₀ oxide", "nominal_atomic_percent": {"Ba": 6.56, "La": 3.28, "O": 67.21, "Si": 3.28, "Ta": 19.67}, "how_its_cells_were_made": "The learned potential PET-MAD-S 1.6 cooled 6 melts of about 98 atoms (starting temperature 3900 to 4500 K) at 86 to 99 K/ps, with its pressure corrected to DFT's, to 45% of their starting temperature, and then to 300 K in a few ps. VASP, in r²SCAN+rVV10 without spin, then relaxed each glass's atoms and volume at 0 K. Springs kept the hot anions from pairing. So fast a quench leaves more disorder than a real glass has, and the composition may really crystallise or unmix.", "cell": "Number 6 of 6. One cell's values scatter about the glass's.", "atoms_in_the_cell": {"Ba": 7, "La": 3, "O": 65, "Si": 3, "Ta": 19}, "structure": {"method": "A learned potential's quench, last relaxed in r²SCAN+rVV10 by our DFT code.", "cubic_cell_side_angstrom": 11.424, "positions_angstrom": {"Ba": [[5.88, 5.0, 8.64], [5.72, 4.52, 1.42], [0.05, 4.2, 5.3], [4.49, 0.78, 9.9], [0.09, 0.0, 3.62], [10.1, 3.93, 1.5], [4.17, 3.08, 5.66]], "La": [[3.1, 7.2, 7.86], [6.44, 8.97, 7.67], [7.91, 8.23, 1.46]], "O": [[1.22, 8.29, 7.43], [2.56, 7.76, 10.18], [8.08, 3.47, 8.97], [3.5, 4.73, 7.53], [5.29, 7.11, 6.18], [1.56, 2.9, 7.44], [3.93, 0.89, 7.27], [9.51, 6.32, 2.19], [4.24, 9.53, 0.22], [6.6, 1.34, 1.6], [1.02, 3.29, 0.26], [9.18, 4.62, 6.78], [0.89, 5.84, 3.05], [4.0, 5.8, 3.69], [11.26, 8.27, 1.29], [1.03, 0.9, 0.98], [10.59, 3.15, 8.38], [2.28, 7.0, 5.36], [1.57, 5.13, 9.15], [1.08, 0.7, 9.22], [9.63, 1.32, 1.95], [10.96, 7.08, 5.01], [8.51, 7.36, 10.94], [5.34, 10.47, 2.73], [3.02, 3.23, 9.75], [9.83, 0.51, 8.44], [2.44, 10.55, 2.47], [1.02, 6.02, 0.18], [2.91, 7.67, 1.56], [9.82, 7.89, 7.36], [5.55, 10.15, 5.59], [7.98, 3.92, 0.19], [5.1, 2.95, 3.36], [7.52, 6.93, 8.33], [4.0, 8.33, 3.74], [1.19, 8.43, 3.56], [9.79, 5.49, 9.22], [9.57, 8.62, 3.5], [6.79, 11.22, 8.78], [4.04, 9.52, 7.53], [8.18, 6.82, 5.45], [3.11, 4.03, 1.29], [11.27, 1.38, 6.04], [10.9, 9.66, 5.56], [6.55, 4.06, 6.16], [6.61, 5.6, 3.82], [11.02, 7.92, 9.84], [2.14, 10.22, 5.55], [9.11, 4.04, 4.15], [3.76, 1.35, 1.54], [8.2, 1.43, 10.73], [8.09, 9.71, 5.64], [5.15, 7.71, 9.43], [1.39, 2.59, 3.29], [3.94, 5.68, 10.93], [1.37, 9.84, 11.1], [5.94, 2.87, 10.28], [4.01, 0.67, 4.51], [8.61, 9.31, 9.02], [8.08, 10.52, 2.59], [10.14, 11.11, 11.03], [7.78, 10.39, 11.38], [6.62, 8.37, 3.66], [5.72, 7.28, 0.97], [6.68, 0.72, 4.21]], "Si": [[2.39, 3.91, 8.4], [9.38, 4.22, 8.33], [7.54, 2.92, 10.46]], "Ta": [[3.85, 10.86, 6.17], [5.44, 7.02, 4.36], [11.34, 1.53, 7.83], [10.84, 7.36, 2.93], [2.16, 2.4, 1.65], [4.37, 7.63, 11.1], [8.45, 11.06, 9.59], [3.78, 9.49, 2.12], [0.86, 7.9, 11.11], [9.13, 7.31, 9.2], [6.93, 10.29, 4.2], [9.44, 8.25, 5.62], [7.9, 4.91, 5.23], [8.19, 0.47, 1.2], [0.5, 11.41, 10.88], [5.13, 1.18, 3.02], [1.06, 8.62, 5.64], [2.23, 4.69, 11.02], [2.45, 6.89, 3.37]]}}, "density": {"method": "The volume that VASP's r²SCAN+rVV10 gave after the learned potential's quench.", "known_error": "It was 4% from the measured density (root mean square) in 45 oxide glasses and dense films.", "g_per_cm3": 6.62}, "thermal_conductivity": {"method": "Calculated by the harmonic theory of Allen and Feldman, in r²SCAN+rVV10 without spin, by our plane-wave PAW DFT code. That relaxed the cell's atoms again at its volume, to 0.003 eV/Å, and found its force constants by perturbation theory, at 500 eV and Γ. They were interpolated to 4×4×4 wavevectors, with the long-ranged forces of the Born charges. A mode's diffusivity sums its couplings to the others by the heat flux, and we gave that sum's delta function a Gaussian's standard deviation of 1 meV, which is four spacings of the lower half of the modes. The modes have Bose–Einstein statistics, and the structure is frozen at every temperature. Anharmonicity, the long free paths of sound waves, any electrons' heat and a film's interfaces are left out.", "known_error": "It usually reads low, and it failed its check on films. For about 55 bulk oxide glasses at room temperature, it gave a median 0.8 of the measured value, and 0.65 to 1.1 for eight in ten. About a quarter of those were measured as diffusivities, which we multiplied by our own heat capacities. For 19 oxide and nitride films the median was 0.8 too, but that range was 0.5 to 1.6, and it predicted the changes between one laboratory's films no better than assuming none. In–Zn and In–Ga–Zn oxides read 0.45 to 0.75, and no oxide of Hf or Zr could be checked. Other temperatures are nearly unchecked, and the cold values can be much lower still, as Si₃N₄'s was at 100 K.", "at_300_k_w_per_m_k": 0.497, "along_x_y_and_z_at_300_k_w_per_m_k": [0.524, 0.489, 0.478], "by_temperature_w_per_m_k": {"100 K": 0.286, "150 K": 0.365, "200 K": 0.422, "250 K": 0.465, "300 K": 0.497, "400 K": 0.539, "500 K": 0.564, "600 K": 0.579}}, "dielectric_response": {"method": "Perturbation theory in r²SCAN+rVV10 by our DFT code, on a shifted 2×2×2 mesh, with the ions' part from the harmonic modes at Γ. One soft mode can dominate that part in a cell.", "known_error": "These weren't themselves checked against measurements. In 356 oxide cells both constants were a median 2% above those of a method in VASP, whose static constant erred by about 25% against measured oxides. That one was 1.6 to 1.8 times too high for five of nine films with much La or Zr, and only 0.4 to 0.6 of the four highest measured constants, those of Nb₂O₅, SrTa₂O₆, LaLuO₃ and a bismuth borate.", "electronic_dielectric_constant": 3.67, "static_dielectric_constant": 16.7, "mean_born_charges_e": {"Ba": 2.88, "La": 4.28, "O": -2.25, "Si": 3.35, "Ta": 5.43}}, "run_times": ["r²SCAN+rVV10 relaxation, perturbation theory with a field and Allen–Feldman sums in our DFT code (97 atoms): 639 s on 16 vCPUs (AMD EPYC)."]}